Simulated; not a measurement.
{"formula": "AgCuS", "space_group": "Fddd", "property": "orbital make-up of the electronic states", "method": {"name": "r²SCAN, with Löwdin's projections of the states", "program": "our DFT code", "known_error": "In our tests on 61 crystals, our DFT code and VASP agreed within 0.05 eV on a centre and 1 point on a share nine times in ten, but another choice of orbitals often changes a share by 10 to 60% of itself, and typically moves a centre by 0.1 eV, or by 0.3 for an early metal's d and 0.7 for a metal's p."}, "notes": ["Our DFT code projects the states on free atoms' orbitals, made orthogonal by Löwdin's method, and our own script averages over energy, so counts and shares are approximate.", "A shell's centre is the mean energy of the middle 80% of its filled states, over all its element's atoms, and its marks are the means around their 10% and 90% points. Its count includes its share of the bonds, so a formally empty shell has one too.", "Energies are from the valence-band top, and states are counted down to −12 eV, or −17 for S 3p. A shell may have gaps between its marks, so its centre is a mean and needn't be a level. Weight in a distant band can pull a mark far out, and the centre too.", "The shares of the highest filled and the lowest empty state are means over any states that are degenerate with them. Those within 0.3 eV can differ, since a flatter band nearby can outweigh that state.", "The remaining notes are on the crystal's structure and ground state.", "r²SCAN puts Cu's and Ag's filled d levels too high, so such a compound's gap is typically 0.6 to 1.1 eV too narrow, and can close."], "caution": "Some of these results are doubtful; see the notes after them.", "values": {"filled_shells": {"Ag 4d": {"electrons_per_atom": 9.9, "centre_eV": -3.89, "lower_mark_eV": -5.3, "upper_mark_eV": -2.3}, "Cu 3d": {"electrons_per_atom": 9.7, "centre_eV": -2.28, "lower_mark_eV": -3.9, "upper_mark_eV": -1.4}, "S 3p": {"electrons_per_atom": 5.0, "centre_eV": -3.98, "lower_mark_eV": -6.1, "upper_mark_eV": -0.9}}, "shares_within_0.3_eV_of_the_valence_band_top_percent": {"S 3p": 49, "Cu 3d": 27, "Ag 4d": 18, "the rest": 6}, "shares_within_0.3_eV_of_the_conduction_band_bottom_percent": {"S 3p": 6, "Ag 4d": 2, "Cu 3d": 2, "the rest": 90}, "shares_of_the_highest_filled_state_percent": {"S 3p": 51, "Cu 3d": 26, "Ag 4d": 18, "the rest": 5}, "shares_of_the_lowest_empty_state_percent": {"S 3p": 3, "Ag 4d": 2, "the rest": 95}}, "structure": {"origin_choice": 2, "cell": {"a": 9.049, "b": 9.897, "c": 10.071}, "sites": [["Ag", "16g", 0.125, 0.125, 0.4655], ["Cu", "16c", 0, 0, 0], ["S", "16e", 0.3854, 0.125, 0.125]], "relaxed_in": "r²SCAN", "starting_structure": "a calculated one from the Alexandria database"}, "ground_state": {"method": "r²SCAN", "program": "our DFT code", "energy_above_hull_meV_per_atom": 58, "magnetic_order": "none"}, "notes_on_the_results": {"notes": ["The rest of the states lies in shells that aren't named, such as most elements' outer s, or in no orbital, as between the atoms. At the conduction-band bottom it is so large that the named shells are a poor description. Most metals' empty p shells aren't projected on, so their neighbours' counts and shares take in part of that weight.", "The remaining notes are on the crystal's structure and ground state.", "Another structure of this formula, one from the Materials Project in space group Pnma, lies 41 meV per atom below the crystal."]}, "run_times": {"this_property": ["Our DFT code, r²SCAN single point with density of states (12 atoms, 6×6×6 k-mesh, 11×11×11 k-mesh for the density of states): 19 s on 16 vCPUs (AMD EPYC)."]}}